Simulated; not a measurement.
{"film": "amorphous In–Sn oxide (In:Sn = 9:1)", "defect": "an oxygen vacancy", "series": "Oxygen vacancies in amorphous In–Sn oxide (In:Sn = 9:1), from site to site", "method": "Plane-wave PAW DFT in our DFT code, at the one k-point (¼, ¼, ¼) and at the film's own fixed lattice. r²SCAN found the structures, with the middle of a smooth cutoff at 330 eV in the searches and then at 540 eV. HSE06, DD-PBE0 and HISS are single points at those structures, at 510 eV. DD-PBE0 has 1/ε∞ = 0.242 of exact exchange, by the film's calculated ε∞, and HISS is a double range-separated hybrid. An even number of electrons was relaxed without spin, and then tested for a lower magnetic state in r²SCAN, but in the hybrids only at saddles with a narrow gap. \"HSE06, relaxed\" is no single point, but has each structure converged again in HSE06. At each charge DFT relaxed starting structures about the site, and for a full shell that stayed there a learned potential proposed more. The lowest form at the site was taken, which needn't be the lowest in the cell. Where hops were searched, it then settled, step by step, into any lower minimum that it reaches with its electrons kept, either over less than 0.2 eV or, if that minimum is no hop away, by a way no higher than its lowest hop. Values are for the settled form unless they say otherwise. A vacancy lies at that O site of the perfect film which is left over when all O are matched to those by the least movement, so it can move while trapped electrons stay on some of the same metals. An ionised one often settles at another site, and its main level then includes that move. Annealing, which wasn't done, would let an ionised one find lower sites and the glass close up further about it, and so raise its levels. Where no other start held two electrons, some moved metals or an O by 1 to 3 Å to make room for them, and how fast such a form arises is unknown. A formation energy has the Fermi level at the conduction edge, counts O from ½O₂ and H from ½H₂ at rest, and has Kumagai and Oba's correction for a charge's images. A level (q/q′) is the Fermi level at which those charges tie. Levels are counted from the same method's conduction edge in the perfect cell, with its atoms at rest, so a negative one is in the gap and a positive one in the band. That edge is at Γ, from a 2×2×2 mesh. Electrons that spread over more than a quarter of the atoms are the band's, and give no value. Atoms' shares and charges, lengths and harmonic wavenumbers are r²SCAN's. A free energy adds the ideal gas and three modes for each atom that comes or goes, and no other change in the film's vibrations or edges. To see whether the glass itself had relaxed, each full shell's form was undone, with any missing O put back in the best of up to 25 holes. A form one hop away wasn't, and may include such a gain. It's the end of one of the lowest few hops, and others may end lower. A metal counts as bonded to O and to H within 2.65 and 2.45 Å for In and 2.6 and 2.35 Å for Sn. A bond to O is broken or made if it passes that by 0.15 Å on both sides. Coordinates are in Å from the O, the vacant site, the H or the middle of two H.", "film's_making": "The film is modelled by 6 cubic and periodic cells of 153 atoms, with no surface and no hydrogen of their own. They're fully oxidised (In at +3, Sn at +4), so no cation dopes them, and they have no carriers. A learned potential cooled each from a melt, at 30 K/ps from 1,900 to 700 K, at no pressure. Its cations began mixed at random, and cells so small can't show whether they would separate. 6 more of this film's cells were dropped for beginning to crystallise. r²SCAN relaxed the cells to zero pressure, though a cube keeps a shear stress, mostly of 1 to 2 GPa, and aged them: it put a vacancy (neutral, and +2) or a proton at each O, or a hydride beside each metal atom, relaxed, undid that and relaxed again, and kept forms that were over 0.04 eV lower with no O–O or metal–metal bond. A wider search can still find lower ones. A sputtered or ALD film isn't made so, and its structure may differ.", "known_errors": "A random sample of defects was repeated, across some tens of amorphous oxides of In or Sn with various other cations. At the same structures, 34 r²SCAN levels differed in VASP by 0.03 eV, and 70 formation energies by 0.05 (root mean squares; 2 and 4% of the gap). From each method's conduction edge, 136 levels lay on average 0.53 eV higher in r²SCAN than in the RPA with G₀W₀'s edge, and 0.38 higher in HSE06 (20 and 14% of G₀W₀'s gap). DD-PBE0's and HISS's differed from the RPA's by 2 and 4% of it (root mean squares), though their gaps are 19 and 23% wider. None of those was a one-electron level, or that of a hydroxyl's own search. The following tests are of the same methods in amorphous In–Ga–Zn oxides, and not in this film. At 34 sites r²SCAN's search was repeated with twice the effort and another seed. Of their 60 forms, 49 kept their energy within 0.05 eV. Seven came out lower, by up to 0.4 eV (about 30% of r²SCAN's gap), and four higher, by up to 0.75. Forms in five compositions were relaxed again in cells eight times as large, in r²SCAN at the lower cutoff and with no new search. Some bare vacancies then gave their electrons to the band, and fell by 0.4 to 1.5 eV (30% of r²SCAN's gap or more), so the small cell can hold forms that a film wouldn't. They were all three neutral ones whose filled level lay within 0.3 eV of the conduction edge, three of 13 from there to 0.7, and seven of nine at +1 within 0.6, but none of 13 deeper forms. With electrons kept at the defect, 39 levels moved by 0.05 eV (root mean square; 4% of that gap), and 81 formation energies by 0.06, but 20 others, in which more than five atoms move over 0.5 Å, by 0.18 (15%). Where the ionised vacancy barely stays at its site, how far it settles depends on the search. ", "lab_check": "Nothing that this method gives for defects in this film has been checked against measurements. Against six measured amorphous oxides with Sn or Mg, HSE06's gaps were on average 31% too narrow, and HISS's and DD-PBE0's 12 and 15% off (root mean squares). What follows is of the same method in oxides of In, Ga and Zn alone. We found no measured thermodynamic level or formation energy of this defect in an amorphous film, so those and their trends with composition are unchecked. In crystalline ZnO, each method makes the vacancy deep, with no stable +1 charge, as is observed. Its filled level's depth there was 32% (1.0 eV) less than its absorption peak's energy in HSE06, which misses our bar of 0.8 eV, and 9 to 11% less in DD-PBE0 and HISS. With no bar set, 53 neutral vacancies' filled levels in amorphous InGaZnO₄ were compared with the mean optical depths of states in two sorts of transistor, which were put down to vacancies only by comparison with DFT. On average HSE06's were 17 and 31% too shallow, DD-PBE0's 36 and 13% too deep, and HISS's within 15%. HSE06's gap of amorphous InGaZnO₄ is 21% under measured ones, and DD-PBE0's and HISS's are 8 to 9% over.", "cell": {"atoms": "In54 Sn6 O93", "side_Å": 12.59, "film's_density_g/cm³": 6.94}, "site": "cell 2, site 109 (In3Sn), an O that was chosen at random, apart from its cell's others", "that_O_in_the_perfect_film": {"its_metals_(and_how_many_O_each_has)": "Sn at 2.10 Å (6 O), In at 2.19 Å (6 O), In at 2.32 Å (6 O), In at 2.33 Å (5 O)", "Bader_charge_e": -1.3, "electron's_potential_energy_over_the_mean_at_O_eV": -0.18, "atoms_within_3.5_Å_xyz": "O 0.00 0.00 0.00; Sn 0.73 -0.01 -1.97; In -1.52 1.56 -0.18; In 1.51 1.59 0.77; In -1.12 -1.99 0.48; O -1.02 1.03 -2.27; O 1.93 1.45 -1.30; O -2.41 -1.24 -0.98; O 0.82 -2.66 0.86; O -1.19 1.29 2.43; O 2.84 -0.06 1.06; O -0.21 3.10 0.50; O -0.22 -1.65 -2.74; O 2.30 -1.35 -1.93; In 2.68 -2.01 0.15; O -1.90 -1.58 2.41"}, "cell's_gap_eV": {"r²SCAN": 0.86, "HSE06": 1.76, "DD-PBE0": 2.37, "HISS": 2.68, "HSE06, relaxed": 1.83}, "calculated_static_permittivity_in_the_correction": 17.5, "charges": [{"charge": "+2", "starting_structures": "28, of which 8 went to another place or bonding", "has_settled_at_another_O_site": {"its_metals_(and_how_many_O_each_has)": "In at 2.09 Å (6 O), In at 2.13 Å (6 O), In at 2.23 Å (6 O), In at 2.65 Å (6 O)", "Bader_charge_e": -1.26, "electron's_potential_energy_over_the_mean_at_O_eV": 0.47}, "from_the_chosen_site_Å": 2.99, "film's_change": {"furthest_move": "O by 2.93 Å", "move_over_0.5_Å": "4 O and 1 In", "bonds_broken": "10 In–O", "bonds_made": "6 In–O and 1 Sn–O"}, "atoms_within_3.5_Å_xyz": "O -0.86 -0.69 1.89; In 1.34 -0.61 1.66; O 2.11 0.84 0.35; In -2.13 -1.28 0.19; O -1.97 -0.09 -1.56; In 0.57 2.45 0.31; O 0.75 1.83 -1.76; In -0.39 0.27 -2.76; O 0.34 1.66 2.33; O 1.12 -1.22 -2.40; O -0.71 -2.86 -0.08; In 2.66 0.38 -1.63; O -3.14 0.53 0.80; In -1.89 1.30 2.38; O -1.49 3.00 0.85", "formation_energy_eV": {"r²SCAN": 1.13, "HSE06": 1.16, "DD-PBE0": 1.7, "HISS": 2.27, "HSE06, relaxed": 1.26}, "of_which_the_images'_correction_in_r²SCAN_eV": 0.28, "a_lower_form_one_hop_away": {"hop": "the vacancy moves", "barrier_in_r²SCAN_eV": 0.69, "formation_energy_eV": {"r²SCAN": 0.67, "HSE06": 0.86, "DD-PBE0": 1.4, "HISS": 2.1, "HSE06, relaxed": 0.93}}, "formation_energy_at_the_chosen_site,_before_it_settles_eV": {"r²SCAN": 2.08, "HSE06": 2.14, "DD-PBE0": 2.68, "HISS": 3.31, "HSE06, relaxed": 2.24}}, {"charge": "+1", "starting_structures": "4, of which 4 gave electrons to the conduction band", "no_form": "r²SCAN found none here, and the hybrids weren't tried."}, {"charge": "0", "starting_structures": "74, of which 59 gave electrons to the conduction band and 4 went to another place or bonding", "trapped_electrons": {"of_the_highest_filled_level": "Sn with 4 O has 26% (and gains 0.96 e)"}, "film's_change": {"furthest_move": "In by 0.75 Å", "move_over_0.5_Å": "1 In, 3 O and 1 Sn", "bonds_broken": "3 In–O and 1 Sn–O", "bonds_made": "3 In–O"}, "atoms_within_3.5_Å_xyz": "Sn 0.48 -0.17 -1.46; In -1.59 1.64 -0.06; In 1.67 1.75 0.72; O -1.16 1.01 -2.10; O 0.70 -2.50 0.71; O 1.86 1.42 -1.42; In -1.40 -2.31 0.54; O -1.20 1.29 2.29; O -2.42 -1.40 -1.00; O 2.83 0.00 0.98; O -0.10 3.10 0.48; O -0.25 -1.62 -2.75; O 2.22 -1.21 -2.04; In 2.66 -1.96 0.05", "trapped_electrons'_Kohn–Sham_level_eV": {"r²SCAN": -0.26, "HSE06": -0.72, "DD-PBE0": -1.3, "HISS": -1.2}, "formation_energy_eV": {"r²SCAN": 4.15, "HSE06": 4.17, "DD-PBE0": 4.16, "HISS": 4.94}}], "level_(+2/0)_from_the_conduction_edge_eV": {"r²SCAN": 1.51, "HSE06": 1.51, "DD-PBE0": 1.23, "HISS": 1.34}, "that_level_with_the_lower_forms_one_hop_away_eV": {"r²SCAN": 1.74, "HSE06": 1.65, "DD-PBE0": 1.38, "HISS": 1.42}, "stable_charge_at_the_conduction_edge,_before_any_hop": {"r²SCAN": "+2", "HSE06": "+2", "DD-PBE0": "+2", "HISS": "+2", "HSE06, relaxed": "+2"}, "those_methods_agree_on_it": true, "levels_with_every_charge_at_the_chosen_site_eV": {"(+2/0)": {"r²SCAN": 1.04, "HSE06": 1.02, "DD-PBE0": 0.74, "HISS": 0.81}}, "notes": ["At charge 0, in relaxed HSE06, the electrons lie in the conduction band, so there is no value.", "At charge 0, in r²SCAN, the highest filled level lies over the conduction edge or within 0.3 eV of it, so in a larger cell the band may take its electrons.", "At charge 0, the program warns of gap_may_close in relaxed HSE06.", "At charge 0, relaxing in HSE06 led to another structure, with a move of 1.0 Å, so that has no value.", "At charge 0, r²SCAN's search found a way under 0.2 eV high on which it gives electrons to the conduction band.", "At charge 0, the first starts gave no form, so further ones moved metals or an O by 1 to 3 Å, and how fast this one arises is unknown.", "At charge 0, a start in which the vacancy went to another site lay 0.6 eV lower in the search."], "note_on_the_runs": "A run of rough relaxations has up to four, with the time of all and the steps of the longest.", "run_times": ["rough r²SCAN relaxations of a search, in our DFT code, 61 runs (152 to 153 atoms): 66 to 2,260 s each on 4 vCPUs (AMD EPYC, Intel Xeon).", "relaxations with a learned potential, and not DFT, 2 runs (152 atoms): 7 to 8 s each on one shared H100.", "r²SCAN relaxation and single point, in our DFT code, 4 runs (152 to 153 atoms): 157 to 351 s each on 8 vCPUs (AMD EPYC, Intel Xeon).", "single points in HSE06, DD-PBE0, HISS, with the search for lower states, in our DFT code, 4 runs (152 to 153 atoms): 52 to 57 s each on one H100.", "HSE06 relaxation and single point, in our DFT code, 4 runs (152 to 153 atoms): 21 to 30 s each on one H100.", "the molecule O₂ in each method, in our DFT code (2 atoms): 290 s on 8 vCPUs (AMD EPYC).", "r²SCAN force constants by finite differences, in our DFT code (153 atoms): 336 s on 8 vCPUs (Intel Xeon).", "single points in r²SCAN, HSE06, DD-PBE0, HISS, with the search for lower states, in our DFT code (153 atoms): 121 s on one H100.", "single points in HSE06, with the search for lower states, in our DFT code (153 atoms): 32 s on one H100."]}